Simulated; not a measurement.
{"material": "monolayer α-In₂Se₃ (tetrahedral In down) on Cu(111)", "family": "contacts to monolayer semiconductors", "design": {"channel": "tetra-down-In2Se3", "contact": "Cu", "face": null}, "system": "monolayer α-In₂Se₃ (tetrahedral In down) on Cu(111)", "channel": "α-In₂Se₃ (tetrahedral In down)", "contact": "Cu", "contact_structure": "fcc", "contact_face": "(111)", "method": "One unstrained sheet on a slab of the contact, relaxed in r²SCAN+rVV10 by our DFT code, with 0.1 eV of Gaussian smearing, from a structure that the learned potential PET-MAD had chosen and relaxed. The free sheet's HSE06 band edges, with spin–orbit shifts from r²SCAN in VASP, are placed by the electrostatic potential at the sheet's innermost atoms. The values are the cells' weighted mean.", "check_against_measurements": {"summary": "Against published spectra of 18 monolayers on clean conductors (such as those of Bruix et al.), hole barriers were 0.20 eV off (root mean square, and 0.64 at worst), and the change from one channel to another 0.13 eV off, while three monolayer transistors' electron barriers (Xing et al. and Liu et al.) were 0.16 to 0.63 eV under the calculated ones. The change from one contact to another is much less sure: in those spectra it was 0.23 eV off, no better than predicting no change (0.20), and in devices, mostly of thicker flakes that were calculated as one sheet, it was 0.34 eV off against 0.42, a gain that rests on one laboratory's series, with only 5 of 14 large calculated changes measured at half their size or more. One more measured contact gave no result, as its relaxation didn't settle. A later comparison, with one spectrum each of MoSSe, WSSe, PtTe₂, phosphorene, arsenene and PbI₂ (such as that of Sakano et al.), was worse: their hole barriers were 0.38 eV off (0.73 for phosphorene), and a change of channel 0.41 eV, against 0.73 for predicting none. Beyond those, only the dichalcogenides of Mo and W, PtSe₂, InSe and GaSe were compared. The other properties, the metallic compounds and most of the other contacts weren't.", "properties": {"electron barrier": {"bar": "missed, with an error of 0.23 eV in a change of contact in spectra, against 0.20 for predicting no change, though it met the bar in devices and, over all the spectra, for a change of channel", "least_change_taken_as_resolved": "0.45 eV"}, "hole barrier": {"bar": "missed, with an error of 0.23 eV in a change of contact in spectra, against 0.20 for predicting no change, though it met the bar in devices and, over all the spectra, for a change of channel", "least_change_taken_as_resolved": "0.45 eV"}}, "failed": {"a barrier's change between two contacts, against spectra": "an error in a change of 0.23 eV, against a bar of 0.40 and 0.20 for predicting no change, though it beat that against devices"}}, "limits": "This is an ideal, clean and static contact to an undoped sheet, unlike a metal that is evaporated straight onto one. The free sheet's edges are moved rigidly, which leaves out the contact's screening of the gap and the mixing of their states. Barriers read from transistors can be far lower. Only pure Fe, Co and Ni have spin, and no charge density wave is looked for, though a contact's free top layer can relax into one. The sheet can shift one thin slab's work function by up to about 0.3 eV.", "notes": ["its edges are moved with the potential at its middle, so once carriers enter a band that lies on one side, the barriers can be off by about 0.3 eV"], "caution": "Some of these results are doubtful; see the notes after them.", "definitions": "The electron barrier is the sheet's conduction edge less the Fermi level, and the hole barrier the Fermi level less its valence edge. The spacing is between the two facing planes of atoms. The work of separation parts the two without letting either relax.", "free_sheet": {"structure": "α", "lattice_A": [4.028, 4.028], "ionisation_energy_eV": 5.498, "electron_affinity_eV": 3.96}, "values": {"electron_barrier_eV": 0.289, "hole_barrier_eV": 1.248, "work_function_of_slab_underside_eV": 5.064, "vacuum_level_change_on_adding_sheet_eV": 0.571, "rigid_work_of_separation_J_per_m2": 0.646, "spacing_between_outer_planes_A": 2.466}, "cells": [{"contact_thickness": "5 planes", "contact_strains": [-0.029, -0.029], "area_A2": 98.35, "weight": 0.5, "values": {"electron_barrier_eV": 0.288, "hole_barrier_eV": 1.249, "work_function_of_slab_underside_eV": 5.055, "vacuum_level_change_on_adding_sheet_eV": 0.579, "rigid_work_of_separation_J_per_m2": 0.637, "spacing_between_outer_planes_A": 2.467}, "largest_force_eV_per_A": 0.019, "structure_from_learned_potential": {"cell_A": [[-2.014, 10.465, 0.0], [-8.056, -6.976, 0.0], [0.0, 0.0, 31.655]], "symbols": ["Se", "In", "Se", "In", "Se", "Se", "In", "Se", "In", "Se", "Se", "In", "Se", "In", "Se", "Se", "In", "Se", "In", "Se", "Se", "In", "Se", "In", "Se", "Se", "In", "Se", "In", "Se", "Se", "In", "Se", "In", "Se", "Cu", "Cu", "Cu", "Cu", "Cu", "Cu", "Cu", "Cu", "Cu", "Cu", "Cu", "Cu", "Cu", "Cu", "Cu", "Cu", "Cu", "Cu", "Cu", "Cu", "Cu", "Cu", "Cu", "Cu", "Cu", "Cu", "Cu", "Cu", "Cu", "Cu", "Cu", "Cu", "Cu", "Cu", "Cu", "Cu", "Cu", "Cu", "Cu", "Cu", "Cu", "Cu", "Cu", "Cu", "Cu", "Cu", "Cu", "Cu", "Cu", "Cu", "Cu", "Cu", "Cu", "Cu", "Cu", "Cu", "Cu", "Cu", "Cu", "Cu", "Cu", "Cu", "Cu", "Cu", "Cu", "Cu", "Cu", "Cu", "Cu", "Cu", "Cu", "Cu", "Cu", "Cu", "Cu", "Cu", "Cu", "Cu", "Cu", "Cu", "Cu", "Cu", "Cu", "Cu", "Cu", "Cu", "Cu", "Cu", "Cu", "Cu", "Cu", "Cu", "Cu", "Cu", "Cu"], "positions_A": [[-7.538, 4.784, 17.864], [-7.512, 7.127, 19.142], [-7.532, 7.146, 21.655], [-5.519, 6.002, 23.348], [-7.525, 4.818, 24.645], [-9.548, 8.27, 17.873], [-9.549, 10.628, 19.09], [-9.554, 10.651, 21.612], [-7.526, 9.486, 23.308], [-9.538, 8.337, 24.641], [-5.534, 8.274, 17.751], [-5.544, 10.591, 19.106], [-5.519, 10.645, 21.627], [-3.506, 9.477, 23.35], [-5.526, 8.327, 24.647], [-7.532, 11.764, 17.713], [-7.521, 14.068, 19.105], [-7.524, 14.139, 21.626], [-5.528, 12.978, 23.344], [-7.542, 11.803, 24.626], [-1.496, 8.309, 17.76], [-1.495, 10.592, 19.15], [-1.503, 10.655, 21.662], [0.521, 9.479, 23.311], [-1.483, 8.32, 24.642], [-3.511, 11.788, 17.881], [-3.537, 14.112, 19.162], [-3.502, 14.139, 21.673], [-1.493, 12.972, 23.382], [-3.519, 11.804, 24.655], [-5.51, 15.26, 17.777], [-5.522, 17.591, 19.114], [-5.52, 17.626, 21.641], [-3.513, 16.461, 23.345], [-5.526, 15.299, 24.654], [-7.529, -4.582, 15.305], [-5.2, -3.852, 15.31], [-7.004, -2.199, 15.422], [-8.802, -0.547, 15.318], [-4.665, -1.466, 15.363], [-6.466, 0.187, 15.349], [-8.274, 1.843, 15.358], [-2.332, -0.728, 15.323], [-4.137, 0.926, 15.348], [-5.942, 2.574, 15.361], [-7.743, 4.234, 15.419], [-0.004, 0.01, 15.306], [-1.801, 1.658, 15.423], [-3.605, 3.313, 15.348], [-5.41, 4.964, 15.317], [-1.272, 4.044, 15.307], [-3.078, 5.694, 15.389], [-4.881, 7.35, 15.377], [-2.543, 8.086, 15.382], [-0.424, 1.346, 13.27], [-6.148, -4.896, 13.27], [-7.95, -3.243, 13.27], [-1.696, 5.385, 13.27], [-5.618, -2.509, 13.27], [-7.42, -0.857, 13.27], [-9.222, 0.796, 13.27], [-3.286, -1.775, 13.27], [-5.088, -0.122, 13.27], [-6.89, 1.53, 13.27], [-8.692, 3.182, 13.27], [-2.968, 9.424, 13.27], [-2.756, 0.612, 13.27], [-4.558, 2.264, 13.27], [-6.36, 3.917, 13.27], [-2.226, 2.999, 13.27], [-4.028, 4.651, 13.27], [-5.83, 6.303, 13.27], [-3.498, 7.038, 13.27], [-1.378, 0.306, 11.184], [-7.102, -5.936, 11.184], [-0.848, 2.693, 11.184], [-2.65, 4.345, 11.184], [-6.572, -3.549, 11.184], [-8.374, -1.897, 11.184], [-2.12, 6.732, 11.184], [-4.24, -2.815, 11.184], [-6.042, -1.163, 11.184], [-7.844, 0.49, 11.184], [-9.646, 2.142, 11.184], [-3.922, 8.384, 11.184], [-3.71, -0.428, 11.184], [-5.512, 1.224, 11.184], [-7.314, 2.876, 11.184], [-3.18, 1.958, 11.184], [-4.982, 3.611, 11.184], [-6.784, 5.263, 11.184], [-4.452, 5.997, 11.184], [-2.332, -0.734, 9.091], [0.0, 0.0, 9.091], [-1.802, 1.652, 9.091], [-3.604, 3.305, 9.091], [-7.526, -4.59, 9.091], [-1.272, 4.039, 9.091], [-3.074, 5.691, 9.091], [-5.194, -3.855, 9.091], [-6.996, -2.203, 9.091], [-8.798, -0.551, 9.091], [-2.544, 8.078, 9.091], [-4.876, 7.344, 9.091], [-4.664, -1.469, 9.091], [-6.466, 0.184, 9.091], [-8.268, 1.836, 9.091], [-4.134, 0.918, 9.091], [-5.936, 2.57, 9.091], [-7.738, 4.223, 9.091], [-5.406, 4.957, 9.091], [-3.286, -1.775, 7.0], [-2.968, 9.424, 7.0], [-2.756, 0.612, 7.0], [-4.558, 2.264, 7.0], [-0.424, 1.346, 7.0], [-2.226, 2.999, 7.0], [-4.028, 4.651, 7.0], [-6.148, -4.896, 7.0], [-7.95, -3.243, 7.0], [-1.696, 5.385, 7.0], [-3.498, 7.038, 7.0], [-5.83, 6.303, 7.0], [-5.618, -2.509, 7.0], [-7.42, -0.857, 7.0], [-9.222, 0.796, 7.0], [-5.088, -0.122, 7.0], [-6.89, 1.53, 7.0], [-8.692, 3.182, 7.0], [-6.36, 3.917, 7.0]]}, "structure_after_dft": {"cell_A": [[-2.014, 10.465, 0.0], [-8.056, -6.976, 0.0], [0.0, 0.0, 31.655]], "symbols": ["Se", "In", "Se", "In", "Se", "Se", "In", "Se", "In", "Se", "Se", "In", "Se", "In", "Se", "Se", "In", "Se", "In", "Se", "Se", "In", "Se", "In", "Se", "Se", "In", "Se", "In", "Se", "Se", "In", "Se", "In", "Se", "Cu", "Cu", "Cu", "Cu", "Cu", "Cu", "Cu", "Cu", "Cu", "Cu", "Cu", "Cu", "Cu", "Cu", "Cu", "Cu", "Cu", "Cu", "Cu", "Cu", "Cu", "Cu", "Cu", "Cu", "Cu", "Cu", "Cu", "Cu", "Cu", "Cu", "Cu", "Cu", "Cu", "Cu", "Cu", "Cu", "Cu", "Cu", "Cu", "Cu", "Cu", "Cu", "Cu", "Cu", "Cu", "Cu", "Cu", "Cu", "Cu", "Cu", "Cu", "Cu", "Cu", "Cu", "Cu", "Cu", "Cu", "Cu", "Cu", "Cu", "Cu", "Cu", "Cu", "Cu", "Cu", "Cu", "Cu", "Cu", "Cu", "Cu", "Cu", "Cu", "Cu", "Cu", "Cu", "Cu", "Cu", "Cu", "Cu", "Cu", "Cu", "Cu", "Cu", "Cu", "Cu", "Cu", "Cu", "Cu", "Cu", "Cu", "Cu", "Cu", "Cu", "Cu", "Cu"], "positions_A": [[-7.538, 4.78, 17.861], [-7.504, 7.121, 19.156], [-7.534, 7.149, 21.677], [-5.52, 6.003, 23.359], [-7.53, 4.826, 24.667], [-9.533, 8.282, 17.872], [-9.54, 10.644, 19.124], [-9.552, 10.644, 21.653], [-7.527, 9.491, 23.342], [-9.542, 8.331, 24.665], [-5.527, 8.275, 17.764], [-5.557, 10.595, 19.13], [-5.521, 10.64, 21.658], [-3.504, 9.482, 23.358], [-5.521, 8.327, 24.672], [-7.534, 11.771, 17.726], [-7.512, 14.069, 19.129], [-7.531, 14.134, 21.657], [-5.528, 12.978, 23.345], [-7.536, 11.81, 24.662], [-1.5, 8.297, 17.776], [-1.5, 10.589, 19.158], [-1.497, 10.645, 21.678], [0.522, 9.479, 23.341], [-1.488, 8.321, 24.67], [-3.518, 11.788, 17.881], [-3.521, 14.121, 19.164], [-3.504, 14.134, 21.682], [-1.492, 12.974, 23.372], [-3.516, 11.81, 24.666], [-5.508, 15.269, 17.789], [-5.524, 17.594, 19.142], [-5.522, 17.621, 21.672], [-3.51, 16.462, 23.357], [-5.524, 15.298, 24.671], [-7.525, -4.59, 15.302], [-5.194, -3.854, 15.307], [-7.002, -2.204, 15.409], [-8.799, -0.554, 15.309], [-4.666, -1.471, 15.344], [-6.464, 0.181, 15.333], [-8.267, 1.839, 15.342], [-2.328, -0.735, 15.312], [-4.132, 0.918, 15.335], [-5.937, 2.57, 15.344], [-7.735, 4.229, 15.404], [0.002, -0.0, 15.303], [-1.796, 1.647, 15.414], [-3.6, 3.301, 15.332], [-5.406, 4.958, 15.312], [-1.272, 4.036, 15.302], [-3.072, 5.687, 15.375], [-4.877, 7.343, 15.362], [-2.541, 8.079, 15.367], [-0.424, 1.346, 13.261], [-6.148, -4.896, 13.261], [-7.95, -3.243, 13.261], [-1.696, 5.385, 13.261], [-5.618, -2.509, 13.261], [-7.42, -0.857, 13.261], [-9.222, 0.796, 13.261], [-3.286, -1.775, 13.261], [-5.088, -0.122, 13.261], [-6.89, 1.53, 13.261], [-8.692, 3.182, 13.261], [-2.968, 9.424, 13.261], [-2.756, 0.612, 13.261], [-4.558, 2.264, 13.261], [-6.36, 3.917, 13.261], [-2.226, 2.999, 13.261], [-4.028, 4.651, 13.261], [-5.83, 6.303, 13.261], [-3.498, 7.038, 13.261], [-1.378, 0.306, 11.175], [-7.102, -5.936, 11.175], [-0.848, 2.693, 11.175], [-2.65, 4.345, 11.175], [-6.572, -3.549, 11.175], [-8.374, -1.897, 11.175], [-2.12, 6.732, 11.175], [-4.24, -2.815, 11.175], [-6.042, -1.163, 11.175], [-7.844, 0.49, 11.175], [-9.646, 2.142, 11.175], [-3.922, 8.384, 11.175], [-3.71, -0.428, 11.175], [-5.512, 1.224, 11.175], [-7.314, 2.876, 11.175], [-3.18, 1.958, 11.175], [-4.982, 3.611, 11.175], [-6.784, 5.263, 11.175], [-4.452, 5.997, 11.175], [-2.332, -0.734, 9.088], [0.0, 0.0, 9.088], [-1.802, 1.652, 9.088], [-3.604, 3.305, 9.088], [-7.526, -4.59, 9.088], [-1.272, 4.039, 9.088], [-3.074, 5.691, 9.088], [-5.194, -3.855, 9.088], [-6.996, -2.203, 9.088], [-8.798, -0.551, 9.088], [-2.544, 8.078, 9.088], [-4.876, 7.344, 9.088], [-4.664, -1.469, 9.088], [-6.466, 0.184, 9.088], [-8.268, 1.836, 9.088], [-4.134, 0.918, 9.088], [-5.936, 2.57, 9.088], [-7.738, 4.223, 9.088], [-5.406, 4.957, 9.088], [-3.286, -1.775, 6.999], [-2.968, 9.424, 6.999], [-2.756, 0.612, 6.999], [-4.558, 2.264, 6.999], [-0.424, 1.346, 6.999], [-2.226, 2.999, 6.999], [-4.028, 4.651, 6.999], [-6.148, -4.896, 6.999], [-7.95, -3.243, 6.999], [-1.696, 5.385, 6.999], [-3.498, 7.038, 6.999], [-5.83, 6.303, 6.999], [-5.618, -2.509, 6.999], [-7.42, -0.857, 6.999], [-9.222, 0.796, 6.999], [-5.088, -0.122, 6.999], [-6.89, 1.53, 6.999], [-8.692, 3.182, 6.999], [-6.36, 3.917, 6.999]]}}, {"contact_thickness": "6 planes", "contact_strains": [-0.029, -0.029], "area_A2": 98.35, "weight": 0.5, "values": {"electron_barrier_eV": 0.29, "hole_barrier_eV": 1.248, "work_function_of_slab_underside_eV": 5.073, "vacuum_level_change_on_adding_sheet_eV": 0.563, "rigid_work_of_separation_J_per_m2": 0.656, "spacing_between_outer_planes_A": 2.465}, "largest_force_eV_per_A": 0.017, "structure_from_learned_potential": {"cell_A": [[-2.014, 10.465, 0.0], [-8.056, -6.976, 0.0], [0.0, 0.0, 33.754]], "symbols": ["Se", "In", "Se", "In", "Se", "Se", "In", "Se", "In", "Se", "Se", "In", "Se", "In", "Se", "Se", "In", "Se", "In", "Se", "Se", "In", "Se", "In", "Se", "Se", "In", "Se", "In", "Se", "Se", "In", "Se", "In", "Se", "Cu", "Cu", "Cu", "Cu", "Cu", "Cu", "Cu", "Cu", "Cu", "Cu", "Cu", "Cu", "Cu", "Cu", "Cu", "Cu", "Cu", "Cu", "Cu", "Cu", "Cu", "Cu", "Cu", "Cu", "Cu", "Cu", "Cu", "Cu", "Cu", "Cu", "Cu", "Cu", "Cu", "Cu", "Cu", "Cu", "Cu", "Cu", "Cu", "Cu", "Cu", "Cu", "Cu", "Cu", "Cu", "Cu", "Cu", "Cu", "Cu", "Cu", "Cu", "Cu", "Cu", "Cu", "Cu", "Cu", "Cu", "Cu", "Cu", "Cu", "Cu", "Cu", "Cu", "Cu", "Cu", "Cu", "Cu", "Cu", "Cu", "Cu", "Cu", "Cu", "Cu", "Cu", "Cu", "Cu", "Cu", "Cu", "Cu", "Cu", "Cu", "Cu", "Cu", "Cu", "Cu", "Cu", "Cu", "Cu", "Cu", "Cu", "Cu", "Cu", "Cu", "Cu", "Cu", "Cu", "Cu", "Cu", "Cu", "Cu", "Cu", "Cu", "Cu", "Cu", "Cu", "Cu", "Cu", "Cu", "Cu", "Cu", "Cu", "Cu", "Cu", "Cu"], "positions_A": [[-7.303, -4.085, 19.971], [-7.276, -1.747, 21.254], [-7.267, -1.744, 23.766], [-5.247, -2.897, 25.444], [-7.252, -4.082, 26.746], [-9.303, -0.606, 19.973], [-9.308, 1.745, 21.201], [-9.284, 1.752, 23.723], [-7.256, 0.586, 25.435], [-9.273, -0.564, 26.754], [-5.296, -0.602, 19.864], [-5.308, 1.724, 21.206], [-5.255, 1.744, 23.728], [-3.232, 0.578, 25.445], [-5.248, -0.574, 26.751], [-7.298, 2.89, 19.813], [-7.282, 5.198, 21.198], [-7.259, 5.242, 23.719], [-5.253, 4.076, 25.422], [-7.266, 2.914, 26.727], [-1.253, -0.579, 19.86], [-1.254, 1.703, 21.249], [-1.235, 1.759, 23.76], [0.79, 0.579, 25.413], [-1.214, -0.579, 26.744], [-3.268, 2.9, 19.971], [-3.29, 5.224, 21.252], [-3.228, 5.244, 23.763], [-1.221, 4.074, 25.488], [-3.252, 2.906, 26.749], [-5.264, 6.375, 19.867], [-5.285, 8.707, 21.212], [-5.252, 8.728, 23.74], [-3.241, 7.561, 25.447], [-5.255, 6.393, 26.745], [-7.529, -4.58, 17.522], [-5.197, -3.848, 17.421], [-7.0, -2.2, 17.411], [-8.803, -0.548, 17.522], [-4.669, -1.462, 17.481], [-6.466, 0.186, 17.457], [-8.268, 1.839, 17.452], [-2.331, -0.728, 17.481], [-4.133, 0.924, 17.423], [-5.938, 2.579, 17.456], [-7.743, 4.226, 17.454], [-0.006, 0.006, 17.46], [-1.805, 1.662, 17.41], [-3.602, 3.309, 17.521], [-5.406, 4.965, 17.458], [-1.274, 4.045, 17.406], [-3.072, 5.696, 17.41], [-4.878, 7.345, 17.483], [-2.547, 8.081, 17.423], [-0.424, 1.346, 15.371], [-6.148, -4.896, 15.371], [-7.95, -3.243, 15.371], [-1.696, 5.385, 15.371], [-5.618, -2.509, 15.371], [-7.42, -0.857, 15.371], [-9.222, 0.796, 15.371], [-3.286, -1.775, 15.371], [-5.088, -0.122, 15.371], [-6.89, 1.53, 15.371], [-8.692, 3.182, 15.371], [-2.968, 9.424, 15.371], [-2.756, 0.612, 15.371], [-4.558, 2.264, 15.371], [-6.36, 3.917, 15.371], [-2.226, 2.999, 15.371], [-4.028, 4.651, 15.371], [-5.83, 6.303, 15.371], [-3.498, 7.038, 15.371], [-1.378, 0.306, 13.283], [-7.102, -5.936, 13.283], [-0.848, 2.693, 13.283], [-2.65, 4.345, 13.283], [-6.572, -3.549, 13.283], [-8.374, -1.897, 13.283], [-2.12, 6.732, 13.283], [-4.24, -2.815, 13.283], [-6.042, -1.163, 13.283], [-7.844, 0.49, 13.283], [-9.646, 2.142, 13.283], [-3.922, 8.384, 13.283], [-3.71, -0.428, 13.283], [-5.512, 1.224, 13.283], [-7.314, 2.876, 13.283], [-3.18, 1.958, 13.283], [-4.982, 3.611, 13.283], [-6.784, 5.263, 13.283], [-4.452, 5.997, 13.283], [-2.332, -0.734, 11.185], [0.0, 0.0, 11.185], [-1.802, 1.652, 11.185], [-3.604, 3.305, 11.185], [-7.526, -4.59, 11.185], [-1.272, 4.039, 11.185], [-3.074, 5.691, 11.185], [-5.194, -3.855, 11.185], [-6.996, -2.203, 11.185], [-8.798, -0.551, 11.185], [-2.544, 8.078, 11.185], [-4.876, 7.344, 11.185], [-4.664, -1.469, 11.185], [-6.466, 0.184, 11.185], [-8.268, 1.836, 11.185], [-4.134, 0.918, 11.185], [-5.936, 2.57, 11.185], [-7.738, 4.223, 11.185], [-5.406, 4.957, 11.185], [-3.286, -1.775, 9.09], [-2.968, 9.424, 9.09], [-2.756, 0.612, 9.09], [-4.558, 2.264, 9.09], [-0.424, 1.346, 9.09], [-2.226, 2.999, 9.09], [-4.028, 4.651, 9.09], [-6.148, -4.896, 9.09], [-7.95, -3.243, 9.09], [-1.696, 5.385, 9.09], [-3.498, 7.038, 9.09], [-5.83, 6.303, 9.09], [-5.618, -2.509, 9.09], [-7.42, -0.857, 9.09], [-9.222, 0.796, 9.09], [-5.088, -0.122, 9.09], [-6.89, 1.53, 9.09], [-8.692, 3.182, 9.09], [-6.36, 3.917, 9.09], [-4.24, -2.815, 7.0], [-3.922, 8.384, 7.0], [-3.71, -0.428, 7.0], [-5.512, 1.224, 7.0], [-1.378, 0.306, 7.0], [-3.18, 1.958, 7.0], [-4.982, 3.611, 7.0], [-7.102, -5.936, 7.0], [-0.848, 2.693, 7.0], [-2.65, 4.345, 7.0], [-4.452, 5.997, 7.0], [-6.784, 5.263, 7.0], [-6.572, -3.549, 7.0], [-8.374, -1.897, 7.0], [-2.12, 6.732, 7.0], [-6.042, -1.163, 7.0], [-7.844, 0.49, 7.0], [-9.646, 2.142, 7.0], [-7.314, 2.876, 7.0]]}, "structure_after_dft": {"cell_A": [[-2.014, 10.465, 0.0], [-8.056, -6.976, 0.0], [0.0, 0.0, 33.754]], "symbols": ["Se", "In", "Se", "In", "Se", "Se", "In", "Se", "In", "Se", "Se", "In", "Se", "In", "Se", "Se", "In", "Se", "In", "Se", "Se", "In", "Se", "In", "Se", "Se", "In", "Se", "In", "Se", "Se", "In", "Se", "In", "Se", "Cu", "Cu", "Cu", "Cu", "Cu", "Cu", "Cu", "Cu", "Cu", "Cu", "Cu", "Cu", "Cu", "Cu", "Cu", "Cu", "Cu", "Cu", "Cu", "Cu", "Cu", "Cu", "Cu", "Cu", "Cu", "Cu", "Cu", "Cu", "Cu", "Cu", "Cu", "Cu", "Cu", "Cu", "Cu", "Cu", "Cu", "Cu", "Cu", "Cu", "Cu", "Cu", "Cu", "Cu", "Cu", "Cu", "Cu", "Cu", "Cu", "Cu", "Cu", "Cu", "Cu", "Cu", "Cu", "Cu", "Cu", "Cu", "Cu", "Cu", "Cu", "Cu", "Cu", "Cu", "Cu", "Cu", "Cu", "Cu", "Cu", "Cu", "Cu", "Cu", "Cu", "Cu", "Cu", "Cu", "Cu", "Cu", "Cu", "Cu", "Cu", "Cu", "Cu", "Cu", "Cu", "Cu", "Cu", "Cu", "Cu", "Cu", "Cu", "Cu", "Cu", "Cu", "Cu", "Cu", "Cu", "Cu", "Cu", "Cu", "Cu", "Cu", "Cu", "Cu", "Cu", "Cu", "Cu", "Cu", "Cu", "Cu", "Cu", "Cu", "Cu", "Cu"], "positions_A": [[-7.3, -4.094, 19.962], [-7.268, -1.756, 21.256], [-7.267, -1.747, 23.776], [-5.248, -2.897, 25.455], [-7.259, -4.073, 26.764], [-9.292, -0.594, 19.968], [-9.3, 1.765, 21.222], [-9.285, 1.748, 23.752], [-7.257, 0.591, 25.437], [-9.272, -0.566, 26.763], [-5.284, -0.605, 19.873], [-5.313, 1.724, 21.224], [-5.254, 1.743, 23.752], [-3.232, 0.584, 25.456], [-5.251, -0.571, 26.767], [-7.294, 2.894, 19.822], [-7.271, 5.195, 21.222], [-7.264, 5.237, 23.751], [-5.256, 4.078, 25.44], [-7.264, 2.912, 26.757], [-1.26, -0.582, 19.871], [-1.261, 1.709, 21.256], [-1.231, 1.749, 23.776], [0.792, 0.58, 25.438], [-1.218, -0.578, 26.768], [-3.273, 2.908, 19.966], [-3.28, 5.239, 21.258], [-3.236, 5.237, 23.778], [-1.222, 4.075, 25.471], [-3.246, 2.912, 26.765], [-5.265, 6.386, 19.879], [-5.28, 8.71, 21.238], [-5.253, 8.724, 23.768], [-3.24, 7.563, 25.455], [-5.254, 6.398, 26.767], [-7.523, -4.584, 17.503], [-5.195, -3.854, 17.408], [-6.997, -2.202, 17.403], [-8.804, -0.553, 17.507], [-4.666, -1.468, 17.468], [-6.468, 0.18, 17.438], [-8.266, 1.834, 17.434], [-2.329, -0.734, 17.465], [-4.131, 0.917, 17.409], [-5.935, 2.571, 17.437], [-7.739, 4.221, 17.438], [-0.0, 0.002, 17.441], [-1.8, 1.652, 17.403], [-3.598, 3.299, 17.506], [-5.402, 4.955, 17.435], [-1.271, 4.038, 17.401], [-3.074, 5.688, 17.401], [-4.875, 7.34, 17.47], [-2.545, 8.075, 17.408], [-0.424, 1.346, 15.361], [-6.148, -4.896, 15.361], [-7.95, -3.243, 15.361], [-1.696, 5.385, 15.361], [-5.618, -2.509, 15.361], [-7.42, -0.857, 15.361], [-9.222, 0.796, 15.361], [-3.286, -1.775, 15.361], [-5.088, -0.122, 15.361], [-6.89, 1.53, 15.361], [-8.692, 3.182, 15.361], [-2.968, 9.424, 15.361], [-2.756, 0.612, 15.361], [-4.558, 2.264, 15.361], [-6.36, 3.917, 15.361], [-2.226, 2.999, 15.361], [-4.028, 4.651, 15.361], [-5.83, 6.303, 15.361], [-3.498, 7.038, 15.361], [-1.378, 0.306, 13.274], [-7.102, -5.936, 13.274], [-0.848, 2.693, 13.274], [-2.65, 4.345, 13.274], [-6.572, -3.549, 13.274], [-8.374, -1.897, 13.274], [-2.12, 6.732, 13.274], [-4.24, -2.815, 13.274], [-6.042, -1.163, 13.274], [-7.844, 0.49, 13.274], [-9.646, 2.142, 13.274], [-3.922, 8.384, 13.274], [-3.71, -0.428, 13.274], [-5.512, 1.224, 13.274], [-7.314, 2.876, 13.274], [-3.18, 1.958, 13.274], [-4.982, 3.611, 13.274], [-6.784, 5.263, 13.274], [-4.452, 5.997, 13.274], [-2.332, -0.734, 11.181], [0.0, 0.0, 11.181], [-1.802, 1.652, 11.181], [-3.604, 3.305, 11.181], [-7.526, -4.59, 11.181], [-1.272, 4.039, 11.181], [-3.074, 5.691, 11.181], [-5.194, -3.855, 11.181], [-6.996, -2.203, 11.181], [-8.798, -0.551, 11.181], [-2.544, 8.078, 11.181], [-4.876, 7.344, 11.181], [-4.664, -1.469, 11.181], [-6.466, 0.184, 11.181], [-8.268, 1.836, 11.181], [-4.134, 0.918, 11.181], [-5.936, 2.57, 11.181], [-7.738, 4.223, 11.181], [-5.406, 4.957, 11.181], [-3.286, -1.775, 9.094], [-2.968, 9.424, 9.094], [-2.756, 0.612, 9.094], [-4.558, 2.264, 9.094], [-0.424, 1.346, 9.094], [-2.226, 2.999, 9.094], [-4.028, 4.651, 9.094], [-6.148, -4.896, 9.094], [-7.95, -3.243, 9.094], [-1.696, 5.385, 9.094], [-3.498, 7.038, 9.094], [-5.83, 6.303, 9.094], [-5.618, -2.509, 9.094], [-7.42, -0.857, 9.094], [-9.222, 0.796, 9.094], [-5.088, -0.122, 9.094], [-6.89, 1.53, 9.094], [-8.692, 3.182, 9.094], [-6.36, 3.917, 9.094], [-4.24, -2.815, 7.009], [-3.922, 8.384, 7.009], [-3.71, -0.428, 7.009], [-5.512, 1.224, 7.009], [-1.378, 0.306, 7.009], [-3.18, 1.958, 7.009], [-4.982, 3.611, 7.009], [-7.102, -5.936, 7.009], [-0.848, 2.693, 7.009], [-2.65, 4.345, 7.009], [-4.452, 5.997, 7.009], [-6.784, 5.263, 7.009], [-6.572, -3.549, 7.009], [-8.374, -1.897, 7.009], [-2.12, 6.732, 7.009], [-6.042, -1.163, 7.009], [-7.844, 0.49, 7.009], [-9.646, 2.142, 7.009], [-7.314, 2.876, 7.009]]}}], "notes_on_the_results": {"notes": ["the sheet is polar, so its ionisation energy and affinity are those of the side that faces the contact; on the free sheet's far side the vacuum level differs from that side's by +1.36 eV, in r²SCAN", "some of the sheet's atoms lie about a bond's length from the contact's, so mixed states may lie in its gap"]}, "run_times": ["starting structure from the learned potential PET-MAD, 2 runs (130 to 149 atoms): 72 to 79 s each on 16 vCPUs (AMD EPYC).", "r²SCAN+rVV10 relaxation in our DFT code, 2 runs (130 to 149 atoms): 533 to 593 s each on 60 vCPUs (AMD EPYC, Intel Xeon).", "r²SCAN+rVV10 single point in our DFT code, 2 runs (130 to 149 atoms): 405 to 423 s each on 60 vCPUs (AMD EPYC, Intel Xeon).", "r²SCAN+rVV10 single points on the whole and its two parts in our DFT code, 2 runs (130 to 149 atoms): 187 to 240 s each on 60 vCPUs (AMD EPYC)."]}